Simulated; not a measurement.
{"formula": "MnZn6", "space_group": "Fm-3m", "property": "magnetic ground state among collinear orders", "method": {"name": "r²SCAN", "program": "dft", "known_error": "On metals of V to Ni other than oxides and halides in our tests, it told rightly whether a magnet has a net moment or is an antiferromagnet in 82 of 96, made strong magnets' net moments 14% too large on average, and gave moments to 13 of 22 that have no magnetic order. Its competing phases and elements may have used any of our builds. Put on one zero, their energies agreed within 0.13 meV per atom in nine of ten, but about one magnetic run in fifty ended in another state."}, "notes": ["The moments are spins alone, and a site's is that within a sphere whose radius is about 0.4 of its atom's shortest bond.", "Plain r²SCAN's moments in the antiferromagnetic metals that we tested were about right where the measured ones are large, but 1 to 2 μB too high where those are about 2 μB or less. Plain r²SCAN also gives moments, small or large, to many metals that have no magnetic order."], "caution": "Some of these results are doubtful; see the notes after them.", "values": {"magnetic_order": "antiferromagnetic", "kind_of_order_is_decided_in_this_method": true, "net_moment_μB_per_formula_unit": 0.0, "site_moments_μB": {"Mn": [3.15, -3.15], "Zn": [0.05, -0.05, 0.0]}, "list_of_orders": [{"order": "the ground state's order (spins opposed in 2/3 of the Mn–Mn pairs at 5.31 Å)", "energy_meV_per_magnetic_atom": -281}, {"order": "spins opposed in half of the Mn–Mn pairs at 5.31 Å", "energy_meV_per_magnetic_atom": -214}, {"order": "parallel spins", "energy_meV_per_magnetic_atom": 0}]}, "structure": {"cell": {"a": 7.492}, "sites": [["Mn", "4a", 0, 0, 0], ["Zn", "24d", 0, 0.25, 0.25]], "relaxed_in": "r²SCAN", "starting_structure": "a calculated one, made by putting other elements into a structure from the Materials Project or the Crystallography Open Database and relaxing it with the learned potential PET-OMat"}, "ground_state": {"method": "r²SCAN", "program": "dft", "energy_above_hull_meV_per_atom": 19}, "notes_on_the_results": {"notes": ["By their coarse meshes of k-points, the list's energies can be several meV off.", "Spins are opposed in 2/3 of the Mn–Mn pairs at 5.30 Å and in none at 7.49 Å. The spins form alternating (100) layers, 3.7 Å apart.", "This is the lowest state found from three collinear starts. The list's distances and energies, per Mn, are from rougher runs with fewer k-points, on the structure relaxed from parallel spins. With the two compared states relaxed and with the full k-points, this state lies 313 meV per Mn below parallel spins.", "In its magnetic order, a distortion strains the crystal by up to 2.6%, which is averaged out in the structure that is given."]}}